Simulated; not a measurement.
{"formula": "ZrCoRhZn", "space_group": "F-43m", "property": "orbital make-up of the electronic states", "method": {"name": "r²SCAN, with Löwdin's projections of the states", "program": "our DFT code", "known_error": "In our tests on 61 crystals, our DFT code and VASP agreed within 0.05 eV on a centre and 1 point on a share nine times in ten, but another choice of orbitals often changes a share by 10 to 60% of itself, and typically moves a centre by 0.1 eV, or by 0.3 for an early metal's d and 0.7 for a metal's p."}, "notes": ["Our DFT code projects the states on free atoms' orbitals, made orthogonal by Löwdin's method, and our own script averages over energy, so counts and shares are approximate.", "A shell's centre is the mean energy of the middle 80% of its filled states, over all its element's atoms, and its marks are the means around their 10% and 90% points. Its count includes its share of the bonds, so a formally empty shell has one too.", "In our tests against measurement (in arXiv:1505.05245 and arXiv:2007.11150), r²SCAN put the d states of Zn and Cd 1.6 to 3.2 eV too high.", "Energies are from the Fermi level, and states are counted down to −12 eV, or −17 for Zr 4d and Zn 3d. A shell may have gaps between its marks, so its centre is a mean and needn't be a level. Weight in a distant band can pull a mark far out, and the centre too.", "Densities of states are of both spins, and are converged to about 5%, except beside narrow peaks and in dips. Those at the Fermi level are averaged over about 0.1 eV, so beside a steep edge they take in its tail.", "The rest of the states lies in shells that aren't named, such as most elements' outer s, or in no orbital, as between the atoms. Most metals' empty p shells aren't projected on, so their neighbours' counts and shares take in part of that weight.", "The remaining notes are on the crystal's structure and ground state.", "r²SCAN puts the magnetic metals Cr, Fe and Co too low in energy beside many of their compounds, so one that has been made can seem unstable, most of all where that element is among its competing phases.", "r²SCAN can give a metal moments that are too large, or that the real one lacks, and can choose the wrong order."], "caution": "The crystal's structure or ground state is in some doubt; see the notes after the results.", "structure": {"cell": {"a": 6.17}, "sites": [["Zr", "4a", 0, 0, 0], ["Co", "4c", 0.25, 0.25, 0.25], ["Rh", "4d", 0.75, 0.75, 0.75], ["Zn", "4b", 0.5, 0.5, 0.5]], "relaxed_in": "r²SCAN", "starting_structure": "a calculated one from the Open Quantum Materials Database"}, "values": {"filled_shells": {"Zr 4d": {"electrons_per_atom": 3.2, "centre_eV": -2.61, "lower_mark_eV": -5.3, "upper_mark_eV": -0.6}, "Co 3d": {"electrons_per_atom": 7.9, "centre_eV": -1.73, "lower_mark_eV": -3.3, "upper_mark_eV": -0.7}, "Rh 4d": {"electrons_per_atom": 8.4, "centre_eV": -2.78, "lower_mark_eV": -4.5, "upper_mark_eV": -1.3}, "Zn 3d": {"electrons_per_atom": 9.9, "centre_eV": -6.97, "lower_mark_eV": -7.1, "upper_mark_eV": -6.6}}, "states_at_the_fermi_level_per_eV_per_atom": 0.3, "mean_states_per_eV_per_atom_in_ranges_from_the_fermi_level": {"−1.5 to 0 eV": 1.02, "−0.3 to 0 eV": 0.33, "0 to 0.3 eV": 0.31, "0 to 1.5 eV": 0.47}, "shares_at_the_fermi_level_percent": {"Zr 4d": 28, "Co 3d": 23, "Rh 4d": 16, "Zn 3d": 1, "the rest": 32}, "states_at_the_fermi_level_per_eV_per_atom_of_its_element": {"Zr 4d": 0.34, "Co 3d": 0.27, "Rh 4d": 0.2, "Zn 3d": 0.008}}, "ground_state": {"method": "r²SCAN", "program": "our DFT code", "energy_above_hull_meV_per_atom": 60, "magnetic_order": "antiferromagnetic"}, "notes_on_the_results": {"notes": ["Within 1.5 eV of the Fermi level the density of states, per eV and atom and averaged over about 0.1 eV, is highest (1.79) at −1.00 eV. Within 1.5 eV of the Fermi level it is lowest (0.29) at −0.05 eV.", "The remaining notes are on the crystal's structure and ground state.", "In its magnetic order, a distortion strains the crystal by up to 1.1%, which is averaged out in the structure that is given."]}, "run_times": {"this_property": ["Our DFT code, r²SCAN single point with density of states (16 atoms, 7×7×7 k-mesh, 12×12×12 k-mesh for the density of states, spin-polarised): 96 s on 16 vCPUs (AMD EPYC)."]}}